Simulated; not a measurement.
{"formula": "AgPbUS4", "space_group": "Imma", "property": "band gap", "method": {"name": "HSE06, without phonons or spin–orbit coupling", "program": "dft", "known_error": "We have no test on such magnets, and in our tests on four magnetic dioxides of actinides HSE06 missed the measured gap by 0.3 eV on average."}, "notes": ["Whether the gap is direct is judged in the zone of the magnetic cell, which is twice as large as the crystal's primitive cell and folds its bands.", "Spin–orbit coupling, which is left out, may narrow or close this gap.", "In our tests on 186 insulators with lead, it took 0.3 eV off the gap in the median, and up to 1.4.", "HSE06 with spin–orbit coupling isn't set up here for magnets.", "The remaining notes are on the crystal's structure and ground state.", "A partly filled 5f shell has several states in r²SCAN, and a calculation can end in one that is up to 0.1 eV per atom above the lowest, with another gap and another ranking of the magnetic orders.", "The ground state's moments on uranium are the spins alone, without the orbital moments that spin–orbit coupling brings. The real moments on uranium, and their order, may be quite different, or they may vanish.", "r²SCAN puts the filled 5f levels of uranium too high and the empty ones too low, so the real gap may be much wider than r²SCAN's.", "The ground state's band edges weren't searched for again with spin–orbit coupling, so its gap with that may be too wide. The ground state's two gaps alone don't show whether spin–orbit coupling has inverted the bands.", "r²SCAN+rVV10 can choose the wrong magnetic order, or give one to a crystal that really has none."], "structure": {"cell": {"a": 8.341, "b": 9.083, "c": 8.908}, "sites": [["Ag", "4a", 0, 0, 0], ["Pb", "4e", 0, 0.25, 0.6858], ["U", "4c", 0.25, 0.25, 0.25], ["S", "8h", 0, 0.067, 0.288], ["S", "8i", 0.2056, 0.25, 0.9659]], "relaxed_in": "r²SCAN+rVV10", "starting_structure": "a calculated one from the Alexandria database"}, "values": {"band_gap_eV": 1.18, "gap_type": "indirect, but nearly direct", "least_direct_gap_eV": 1.2, "band_gap_with_spin_orbit_eV": null}, "ground_state": {"method": "r²SCAN+rVV10", "program": "dft", "energy_above_hull_meV_per_atom": 60, "band_gap_eV": 0.38, "band_gap_with_spin_orbit_eV": 0.23, "magnetic_order": "antiferromagnetic"}, "run_times": {"this_property": ["HSE06 single point with band energies, 2 runs (28 atoms, 16 k-points, bands at 3 k-points, spin-polarised): 18 to 27 min each on 32 vCPUs (Intel Xeon).", "PBEsol+U single point, with its SCF unconverged (28 atoms, 4 k-points, spin-polarised): 37 s on 4 vCPUs (AMD EPYC).", "PBEsol+U single point, 4 runs (28 atoms, 4 k-points, spin-polarised): 8 s to 4.1 min each on 4 vCPUs (AMD EPYC), summing to 5.6 min.", "PBEsol+U single point (28 atoms, 4 k-points, spin-polarised): 2.5 min on 16 vCPUs (Intel Xeon).", "PBEsol+U search for the lowest filling of the orbitals (28 atoms, 4 k-points, spin-polarised, light settings): 1.7 min on 4 vCPUs (AMD EPYC).", "Together these used 25 vCPU-hours."]}}